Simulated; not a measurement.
{"formula": "Pd4Au2Zn3", "space_group": "C2/m", "property": "relaxed structure and formation energy", "method": {"name": "r²SCAN", "program": "dft", "known_error": "On alloys and other crystals with few anions or none in our tests, it missed measured formation enthalpies by 0.05 eV per atom and volumes by 1.5% on average. Its competing phases and elements may have used any of our builds. Put on one zero, their energies agreed within 0.13 meV per atom in nine of ten, but about one magnetic run in fifty ended in another state."}, "notes": ["A learned potential took the relaxation's first steps, and DFT finished it. No distortion of lower symmetry was looked for, except any that an order of spins or orbitals brings, so the crystal may be unstable against one.", "The values with spin–orbit coupling rest on a further run, with no atom moved. All the others leave it out.", "The hull is built from a list of measured and predicted phases of these elements, in the same method. Most of those were relaxed by a learned potential and then loosely by DFT, which in a few left the potential's cell as it was.", "In our tests the cohesive energies of 22 transition metals missed by 0.4 eV per atom on average, and a compound carries its elements' errors in proportion.", "The states at the Fermi level are averaged over about 0.1 eV.", "A label such as Pd1 counts that element's sites, in the structure's order.", "The formation energy is relative to fcc Pd (ferromagnetic in r²SCAN, unlike the real metal; the moments lower that metal by about 10 meV per Pd atom), fcc Au and hcp Zn.", "Our list of phases has no other structure of this formula, so none was compared."], "values": {"formation_energy_eV_per_atom": -0.389, "energy_above_hull_meV_per_atom": 60, "cohesive_energy_eV_per_atom": 3.46, "band_gap_eV": 0.0, "states_at_fermi_level_per_eV_per_atom": 0.32, "unenhanced_sommerfeld_coefficient_mJ_per_K2_per_mol_of_atoms": 0.75, "density_g_per_cm3": 12.57, "volume_Å3_per_atom": 14.91, "magnetic_order": "none", "formation_energy_with_spin_orbit_eV_per_atom": -0.39, "band_gap_with_spin_orbit_eV": 0.0, "states_at_fermi_level_with_spin_orbit_per_eV_per_atom": 0.32, "dimensions_of_bonding": 3, "is_polar": false, "nearest_neighbours_Å": {"Pd–Zn": 2.59, "Au–Zn": 2.62}, "neighbours": {"Pd1": "4 Zn (2 at 2.59 and 2 at 2.66 Å), 3 Au at 2.84 Å and 5 Pd (1 at 2.85, 2 at 2.88 and 2 at 2.89 Å) [anticuboctahedron]", "Pd2": "5 Zn (2 at 2.60, 2 at 2.63 and 1 at 2.70 Å), 6 Pd (4 at 2.88 and 2 at 2.89 Å) and 2 Au at 2.98 and 3.18 Å", "Au": "4 Zn (2 at 2.62 and 2 at 2.75 Å), 5 Pd (3 at 2.84, 1 at 2.98 and 1 at 3.18 Å) and 4 Au (2 at 2.89 and 2 at 2.92 Å)", "Zn1": "4 Pd at 2.60 Å, 4 Au at 2.62 Å and 2 Zn at 2.89 Å", "Zn2": "7 Pd at 2.59 to 2.70 Å, 2 Au at 2.75 Å and 2 Zn at 2.89 Å"}, "lowest_mixture_of_other_formulas": [{"formula": "Pd6AuZn5", "space_group": "Immm", "share_of_atoms": 0.593, "formation_energy_eV_per_atom": -0.536, "structure_is_from": "Alexandria"}, {"formula": "Pd2Au2Zn", "space_group": "I4/mmm", "share_of_atoms": 0.309, "formation_energy_eV_per_atom": -0.325, "structure_is_by_analogy": true}, {"formula": "PdAu2Zn", "space_group": "P4/mmm", "share_of_atoms": 0.099, "formation_energy_eV_per_atom": -0.312, "structure_is_from": "Alexandria"}], "energy_above_that_mixture_meV_per_atom": 60}, "structure": {"cell": {"a": 13.568, "b": 2.888, "c": 9.507, "beta": 133.92}, "sites": [["Pd", "4i", 0.0332, 0, 0.3867], ["Pd", "4i", 0.3525, 0, 0.0237], ["Au", "4i", 0.3236, 0, 0.6831], ["Zn", "2a", 0, 0, 0], ["Zn", "4i", 0.3353, 0, 0.2905]], "relaxed_in": "r²SCAN", "before_relaxation": {"source": "a calculated one from the Alexandria database", "space_group": "C2/m", "cell": {"a": 13.728, "b": 2.914, "c": 9.627, "beta": 133.89}, "sites": [["Pd", "4i", 0.0344, 0, 0.3889], ["Pd", "4i", 0.3539, 0, 0.0267], ["Au", "4i", 0.3237, 0, 0.6826], ["Zn", "2a", 0, 0, 0], ["Zn", "4i", 0.3342, 0, 0.2881]]}}, "notes_on_the_results": {"notes": ["No lower state came from starting with parallel spins."]}, "run_times": {"relaxation_and_ground_state": ["The learned potential PET-MAD, first guess at the structure, which DFT may not use (9 atoms): 9 s on 4 vCPUs (Intel Xeon).", "r²SCAN single point, 4 runs (9 atoms): from 13 s (81 k-points, spin-polarised) to 25 s (240 k-points, spin-polarised, light settings) on 4 vCPUs (AMD EPYC), summing to 72 s.", "r²SCAN single point (9 atoms, 648 k-points): 12 s on 16 vCPUs (AMD EPYC).", "r²SCAN relaxation, 2 runs (9 atoms): 16 s (324 k-points, 7 steps) and 22 s (648 k-points, 5 steps) on 16 vCPUs (AMD EPYC).", "r²SCAN single point with band energies (9 atoms, 324 k-points, bands at 414 k-points): 15 s on 16 vCPUs (AMD EPYC).", "r²SCAN single point with density of states (9 atoms, 135 k-points, 1,080-point k-mesh for the density of states): 10 s on 16 vCPUs (AMD EPYC).", "r²SCAN+SOC single point with density of states (9 atoms, 135 k-points, 1,080-point k-mesh for the density of states): 39 s on 16 vCPUs (AMD EPYC).", "Together these used 36 vCPU-minutes."]}}